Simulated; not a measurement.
{"formula": "La5Y3", "space_group": "Pmmm", "property": "orbital make-up of the electronic states", "method": {"name": "r²SCAN, with Löwdin's projections of the states", "program": "our DFT code", "known_error": "In our tests on 61 crystals, our DFT code and VASP agreed within 0.05 eV on a centre and 1 point on a share nine times in ten, but another choice of orbitals often changes a share by 10 to 60% of itself, and typically moves a centre by 0.1 eV, or by 0.3 for an early metal's d and 0.7 for a metal's p."}, "notes": ["Our DFT code projects the states on free atoms' orbitals, made orthogonal by Löwdin's method, and our own script averages over energy, so counts and shares are approximate."], "caution": "Some of these results are doubtful; see the notes after them.", "structure": {"cell": {"a": 5.251, "b": 5.243, "c": 10.559}, "sites": [["La", "1a", 0, 0, 0], ["La", "1c", 0, 0, 0.5], ["La", "1f", 0.5, 0.5, 0], ["La", "2r", 0, 0.5, 0.2484], ["Y", "1h", 0.5, 0.5, 0.5], ["Y", "2s", 0.5, 0, 0.2478]], "relaxed_in": "r²SCAN", "starting_structure": "a calculated one from the Alexandria database"}, "values": {"filled_shells": null, "shares_at_the_fermi_level_percent": null}, "ground_state": {"method": "r²SCAN", "program": "our DFT code", "energy_above_hull_meV_per_atom": 34, "magnetic_order": "antiferromagnetic"}, "notes_on_the_results": {"notes": ["A run for this analysis departs from the ground state's: a moment differs by 0.41 μB. So one of the two isn't converged, or they are in different states. For that reason its figures, which follow, don't count as the crystal's values. Filled states per atom, of the shells that this analysis covers, with their centre, and in brackets their mean energies around the 10% and the 90% mark: La 5d, 2.4 electrons at −0.85 eV (−1.82 to −0.16); La 4f, 0.1 electrons at −0.46 eV (−1.24 to −0.07); Y 4d, 1.8 electrons at −0.72 eV (−1.59 to −0.13). Energies are from the Fermi level, and states are counted down to −12 eV, or −17 for La 5d and Y 4d. A shell may have gaps between its marks, and a little weight in a distant band can pull either one far out. The d shells of La and Y are wide enough to take in part of their neighbours' states, so their counts can be too high. The f shell of La is empty in the free atom, so what is counted in it is mixed in from other states, and depends much on the projection.", "A run for this analysis departs from the ground state's: a moment differs by 0.41 μB. So one of the two isn't converged, or they are in different states. For that reason its figures, which follow, don't count as the crystal's values. States at the Fermi level, per eV and per atom of each element: La 5d 1.106, La 4f 0.117 and Y 4d 1.060. So the states there are 54% La 5d, 6% La 4f, 31% Y 4d and 9% in other orbitals. The d shells of La and Y are wide enough to take in part of their neighbours' states, so their shares can be too high. The f shell of La is empty in the free atom, so its share depends much on the projection. All the states, of both spins, per eV and atom: 1.275 at the Fermi level. Below it they average 1.706 over 0.3 eV and 1.476 over 1.5 eV, and above it 1.311 and 1.650. Within 1.5 eV of the Fermi level, and averaged over about 0.1 eV, that density is highest (2.11) at +1.05 eV. It is lowest (0.88) at −1.45 eV.", "The remaining notes are on the crystal's structure and ground state.", "Only some starts reach its moments, and DFT often gives such a metal moments that the real one lacks, so this one's may not be real."]}, "run_times": {"this_property": ["Our DFT code, r²SCAN single point with density of states, 4 runs (16 atoms, 676-point k-mesh for the density of states, spin-polarised): from 2.0 min (147 k-points) to 5.0 min (300 k-points) on 16 vCPUs, summing to 14 min."]}}